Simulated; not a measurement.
{"formula": "BaZnSe2", "space_group": "Pnma", "property": "large polarons", "method": {"name": "r²SCAN+rVV10, by Fröhlich's model and Feynman's solution of it, from the band masses, the Born charges and the vibrations at Γ, with the response to a field in r²SCAN", "program": "dft", "known_error": "In our tests on six simple semiconductors and halides, the electrons' coupling lay within 20% of the value that follows from measurements in five (listed by Devreese, arXiv:cond-mat/0004497) and was half of it in CuCl (whose measured phonon we took from memory), and holes, edges of d or f bands and compounds of Pb, Bi or Po weren't tested."}, "notes": ["Spin–orbit coupling is left out. Where an edge is made of the levels of Se, other than s levels, it can change that carrier's mass severalfold, and the other values change with the mass.", "Masses are in electron masses, at the polar phonons' energy from each band edge, and α is the Fröhlich coupling. The model leaves out short-range forces, which can trap a carrier whatever its α.", "Here k is in the reciprocal vectors of the cell that is given.", "The remaining notes are on the crystal's structure and ground state.", "The gap in r²SCAN+rVV10 is typically 20 to 30% too narrow, by our tests."], "values": {"electron_frohlich_coupling": 1.92, "electron_polaron_binding_meV": 42, "electron_polaron_mass_m_e": 0.75, "hole_frohlich_coupling": null, "hole_polaron_binding_meV": null, "hole_polaron_mass_m_e": null, "mean_longitudinal_polar_phonon_meV": 22}, "structure": {"cell": {"a": 7.191, "b": 4.206, "c": 15.316}, "sites": [["Ba", "4c", 0.0472, 0.25, 0.1557], ["Zn", "4c", 0.3903, 0.25, 0.9366], ["Se", "4c", 0.2246, 0.25, 0.5193], ["Se", "4c", 0.272, 0.25, 0.7935]], "relaxed_in": "r²SCAN+rVV10", "starting_structure": "a calculated one from the Alexandria database"}, "ground_state": {"method": "r²SCAN+rVV10", "program": "dft", "energy_above_hull_meV_per_atom": 67, "magnetic_order": "none"}, "notes_on_the_results": {"notes": ["ε∞ is 5.43 and ε₀ is 11.8, and 1/ε∞ − 1/ε₀, as a mean over directions, is 0.0984. The longitudinal polar modes that screen most lie between 13 and 32 meV.", "Electrons, at Γ: the conductivity mass is 0.47, and α uses ⟨√m⟩² = 0.59. Summed over the polar modes, α is 1.92, and with a mean phonon of 21 meV the length √(ħ/2mω) is 17.4 Å. The polaron is bound by 42.1 meV, and its mass is 0.75. With the band's anisotropy, the coupling adds to the polaron's mass, to first order, as α = 2.49 would in a round band. By direction and band, the masses run from about 0.21 to 1.4 or more, so one mass stands for them only roughly.", "Holes, at Γ: the conductivity mass is 1.9, and α uses ⟨√m⟩² = 1.9. Summed over the polar modes, α is 3.42, and with a mean phonon of 22 meV the length √(ħ/2mω) is 9.5 Å. The polaron is bound by 79.3 meV, and its mass is 6.7. With the band's anisotropy, the coupling adds to the polaron's mass, to first order, as α = 5.49 would in a round band. By direction and band, the masses run from about 0.30 to 6.6 or more, so one mass stands for them only roughly. The band is no ellipsoid, and by a rough estimate its warping could change the polaron's mass by over a fifth. None of these numbers for the holes counts as a value, since in r²SCAN+rVV10 another valley at a point near k = (0, 0.35, 0), or a flat stretch of the band, lies within 0.05 eV of their edge, and the model leaves that out.", "Each band within 0.12 eV of an edge is calculated out to 0.4 Å⁻¹ from it, and interpolated smoothly between the calculated directions. The conductivity mass is from the carriers' mean squared speed in those bands, by Boltzmann's weights. Their kT is set to two fifths of the phonons' energy, so that a parabolic band's current would be carried at that energy.", "For the coupling and the range of masses, a band is taken as a parabola in each direction, which understates α and the polaron's mass where it flattens further out. Where it doesn't reach the phonons' energy, the parabola is fitted where it comes nearest to that, and is rough. In the coupling, a split-off band counts by its Boltzmann factor at 300 K, or is left out if it's over 0.04 eV away and flat in some direction. A polaron's mass is the conductivity mass times the factor that Feynman's whole solution gives for the ellipsoid that best fits its band."]}, "run_times": {"this_property": ["r²SCAN+rVV10 finite-difference Γ-point phonons with their ground state (16 atoms, 30 k-points): 2.5 min on 16 vCPUs (Intel Xeon).", "r²SCAN DFPT permittivity and Born charges with their ground state (16 atoms, 30 k-points, further k-points of its own for the field's response): 2.1 min on 16 vCPUs (Intel Xeon).", "r²SCAN+rVV10 single point with band energies (16 atoms, 24 k-points, bands at 56 k-points): 23 s on 16 vCPUs (Intel Xeon).", "r²SCAN+rVV10 single point with band energies, 2 runs (16 atoms, 24 k-points, bands at 7 k-points): 22 to 23 s each on 4 vCPUs (Intel Xeon).", "Together these used 82 vCPU-minutes."]}}